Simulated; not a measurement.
{"what": "The least recoil energy that knocks Zn off a surface, as in sputtering and in the ion step of plasma atomic layer etching", "surface": "a rearranged form of amorphous InGaZnO₄ with OH", "kick": "It's given to the Zn atom, along the outward normal.", "series": "Other records change the material, its ending, the modifier, its coverage, the kicked atoms or the angle.", "method": "Born–Oppenheimer molecular dynamics in plane-wave PAW DFT, with r²SCAN in VASP, a cutoff of 400 eV and no dipole correction. It has Γ alone, Gaussian smearing of 0.08 eV, whose free energy it follows, and the PAW files Ga_d, H, In_d, O and Zn.", "search": "The kicked atoms are given one common velocity, and the rest start still, at 0 K. Velocity Verlet moves them on VASP's forces, with no thermostat and a time step that keeps each move under about 0.1 Å. As bonds stretch, the electrons are solved again from spin-polarised starts, and a lower state is taken. A trial near the threshold then goes back to about where that state became the lower. The energy that it still gains is added to the outward motion of the kicked atoms and their ligands. A trial ends once the leading atom has turned back, or has come clear, with whatever it carries, by 2.5 Å more than the covalent radii's sum and at least 4 Å, or by 0.8 Å less once it's over the whole slab and pulled by under 0.2 eV/Å. One that does neither in 1.6 ps or 700 steps, or that nears the slab's next image, counts as not leaving. One that is clear counts as leaving if it has energy to spare. That is its kinetic energy along the normal, less the binding that remains and the numerical drift of the total energy, of which a hot molecule, or one with atoms that weren't kicked, is charged only its rise's share. The binding comes from the slab and the fragment calculated apart, each neutral and as it stands. Kicks are tried until one that takes it off and one that doesn't lie within 6%. That assumes that a stronger kick never does less, which can fail where the atom runs into others or can take them with it. Where that seemed likely, a weaker kick was tried too.", "limits": "This is one site and one direction, and counts only the first flight. What leaves is taken to be neutral, and the electrons stay in their lowest state that was found. Their total spin is free to change, which a real flight may be too quick for, and would then cost more. There are no vibrations, which would spread the threshold, and no spin–orbit coupling, which would lower it for a heavy open-shell atom. It isn't the ion energy at which sputtering begins, since an ion passes on only part of its energy, and that has to be turned outwards.", "check_against_measurements": "Three thresholds in r²SCAN were checked against electron-beam damage. A threshold's largest part is the energy to free an atom, which was checked by 24 elements' cohesive energies, without zero-point or spin–orbit terms. In r²SCAN those are a mean of 0.36 eV (6%) off, and the differences between elements 0.51 eV (25%), of which 94% have the right sign. The three thresholds meet the marks that were set beforehand, and those differences miss theirs, of 20%. Neither check has a surface of this sort, so it's unchecked.", "slab": "Ga₁₂In₁₂Zn₁₂H₁₄O₅₅, over 116 Å². The slab was cut from a glass that the learned potential PET-MAD-S 1.6 quenched from the melt, and that r²SCAN+rVV10 relaxed to zero stress. Its lower part is held, and carries three split water molecules. That potential placed the water, and annealed the slab, and r²SCAN+rVV10 then chose among several forms. This is one patch of 1.2 nm² of one glass, whose sites differ from each other and from other patches'. All that, and any count in its name, describes the surface as it was first made. A further search with nothing added, on learned potentials and then in DFT, found a rearranged form, which is the start here. Its energy against the first, in eV a cell, is -0.44 in r²SCAN+rVV10, -0.20 in RPBE and -0.43 in rev-vdW-DF2. Back bonds broken: 3 Ga–O, 2 In–O and 1 Zn–O. New ones: 2 In–O, 1 Ga–O and 1 Zn–O. A real surface needn't have this form. Its lattice is r²SCAN+rVV10's, from our DFT code. Its free atoms were relaxed in r²SCAN in VASP, to a largest force of 0.02 eV/Å.", "threshold_in_r²SCAN": {"eV": 13.9, "between_eV": [13.53, 14.27], "found": "as the middle of those two kicks, to within 2.7%", "the_Zn_leaves_just_above_it_as": "Zn(OH)₃"}, "the_kicked_atoms": {"about": "In r²SCAN, before the kick. Bonds are judged by distance, up to 1.25 times the covalent radii's sum, but none is counted between a compound's cations, and only one for an H on a non-metal. Bader's charges scatter by about 0.1 e between like atoms.", "kicked_mass_Da": 65.4, "depth_of_the_Zn_under_the_highest_atom_Å": 2.78, "bonds_to_the_rest_Å": {"Zn–O": [1.99, 2.06, 2.09, 2.1, 2.1]}, "in_the_way": "Going straight, a kicked Zn would pass 1.48 Å from O 97. They're 2.10 Å apart at rest, and their covalent radii sum to 1.88. That atom is carried off too.", "Bader_charges_e": {"the_kicked_Zn": 1.35, "mean_of_the_atoms_that_hold_it": {"O": -1.29}}, "the_slab's_gap_on_these_k_points_eV": 1.93}, "frozen_removal_energy": {"about": "The energy to take the kicked atoms far away with every atom frozen, theirs and the slab's, as single points on the r²SCAN structure. The slab and the free atoms are each neutral, and each the lowest that a few starting spins led to. The other methods start from r²SCAN's electronic states, and only rVV10 has long-range dispersion. Nothing relaxes, so it's more than a desorption energy.", "eV": {"r²SCAN": 8.86, "r²SCAN+rVV10": 9.1, "PBEsol": 8.38, "RPBE": 6.79, "HSE06": 9.1}, "the_methods": "agree that it costs energy", "spread_eV": 2.31, "spread_%_of_r²SCAN's": 26.1, "moments_in_r²SCAN_μB": {"free Zn": 0, "the slab that is left": 2.0}}, "trials_in_r²SCAN": [{"kick_eV": 12.71, "outcome": "the Zn turned back", "after_fs": 444, "steps_calculated": 375, "highest_rise_Å": 5.37, "gained_by_changes_of_spin_state_eV": 0.01, "drift_of_the_total_energy_%_of_the_kick": 8.1}, {"kick_eV": 13.53, "outcome": "the Zn turned back", "after_fs": 463, "steps_calculated": 409, "highest_rise_Å": 5.98, "gained_by_changes_of_spin_state_eV": 0.04, "drift_of_the_total_energy_%_of_the_kick": 5.3}, {"kick_eV": 14.27, "outcome": "Zn(OH)₃ leaves", "after_fs": 202, "steps_calculated": 160, "highest_rise_Å": 4.97, "kinetic_energy_along_the_normal_eV": 1.02, "binding_that_remains_eV": 0.54, "spare_eV": 0.36, "gained_by_changes_of_spin_state_eV": 0.04, "drift_of_the_total_energy_%_of_the_kick": 2.4}, {"kick_eV": 15.06, "outcome": "Zn(OH)₃ leaves", "after_fs": 189, "steps_calculated": 145, "highest_rise_Å": 5.13, "kinetic_energy_along_the_normal_eV": 1.5, "binding_that_remains_eV": 0.72, "spare_eV": 0.69, "gained_by_changes_of_spin_state_eV": 0.02, "drift_of_the_total_energy_%_of_the_kick": 1.5}, {"kick_eV": 15.89, "outcome": "Zn(OH)₃ leaves", "after_fs": 185, "steps_calculated": 149, "highest_rise_Å": 5.45, "kinetic_energy_along_the_normal_eV": 2.16, "binding_that_remains_eV": 0.95, "spare_eV": 1.13, "gained_by_changes_of_spin_state_eV": 0.03, "drift_of_the_total_energy_%_of_the_kick": 1.2}], "the_slowest_flight_that_left": {"about": "In r²SCAN, after the kick of 14.27 eV. The rise, the kinetic energy and the pull are along the normal, for the centre of mass of the kicked atoms with any ligands that hung on them, less any that have broken away. Their moment is that within the PAW spheres, which hold only part of it.", "columns": ["fs", "rise_Å", "kinetic_energy_eV", "the_cell's_potential_energy_eV", "pull_back_eV_per_Å", "moment_μB"], "rows": [[8.3, 0.53, 13.31, 0.92, 3.66, 0.0], [17.17, 1.06, 11.07, 2.11, 3.92, 0.0], [26.1, 1.55, 9.51, 2.7, 2.75, 0.0], [36.05, 2.06, 8.21, 3.94, 2.62, 0.0], [46.46, 2.56, 6.95, 5.37, 2.68, 0.0], [57.93, 3.05, 5.56, 6.52, 3.21, 0.0], [70.66, 3.52, 3.83, 7.25, 4.03, 0.0], [88.93, 4.03, 1.59, 8.58, 3.96, 0.0], [118.93, 4.51, 0.5, 8.82, 1.76, 0.0]], "hardest_pull_eV_per_Å": 4.74, "at_a_rise_of_Å": 3.77, "as_Zn(OH)₃_comes_clear": {"angle_from_the_normal_deg": 11, "kinetic_energy_of_its_sideways_motion_eV": 0.04, "kinetic_energy_of_its_rotation_and_vibration_eV": 1.75, "kinetic_energy_of_the_slab_eV": 1.82, "largest_move_of_an_atom_of_the_slab_Å": 1.38}}, "least_energy_of_a_particle_that_could_give_the_kick": {"about": "By the kinematics of one elastic head-on collision, from the r²SCAN threshold. They hold only for one direct hit from behind the atom, as by an electron that has crossed a thin foil, and aren't thresholds for a plasma's ions.", "an_ion_eV": {"He": 63.9, "Ne": 19.3, "Ar": 14.8, "Kr": 14.1, "Xe": 15.7}, "an_electron_keV": 316.0}, "tests_of_the_method": {"The frozen removal energy in r²SCAN on a shifted 2×2 mesh": {"eV": 8.87, "difference_eV": 0.0, "difference_%": 0.1}}, "structure": {"about": "In Å, with atoms counted from 0.", "cell": [[10.829, 0.0, 0.0], [0.318, 10.751, 0.0], [0.0, 0.0, 25.9]], "symbols": ["O", "O", "Zn", "Zn", "O", "In", "In", "O", "O", "O", "Zn", "O", "O", "In", "Ga", "Ga", "O", "O", "O", "O", "O", "Zn", "O", "In", "In", "O", "O", "O", "O", "In", "O", "In", "Zn", "O", "Ga", "Zn", "In", "O", "Zn", "O", "O", "H", "H", "O", "H", "H", "O", "H", "H", "In", "O", "O", "O", "O", "Ga", "O", "O", "Zn", "O", "O", "Ga", "O", "O", "O", "Ga", "Ga", "In", "Zn", "Zn", "In", "In", "Ga", "O", "O", "O", "Ga", "O", "O", "Zn", "Zn", "O", "O", "O", "O", "Ga", "Ga", "Ga", "O", "O", "O", "H", "O", "H", "O", "H", "O", "O", "O", "H", "H", "H", "O", "O", "H", "H"], "positions": [[8.868, 9.608, 3.05], [4.489, 2.702, 5.114], [3.717, 7.121, 3.902], [6.086, 3.032, 4.03], [6.423, 4.947, 3.963], [3.377, 4.463, 5.578], [2.622, 1.39, 5.402], [1.716, 3.176, 5.243], [3.888, 10.652, 4.162], [0.259, 7.92, 5.051], [0.766, 6.134, 4.088], [2.601, 5.678, 4.016], [10.501, 5.272, 5.447], [7.698, 0.346, 4.124], [4.83, 9.322, 5.173], [9.493, 8.29, 4.071], [5.386, 7.717, 4.442], [3.435, 8.628, 6.243], [8.09, 4.944, 6.619], [6.345, 10.305, 5.376], [8.415, 7.617, 5.45], [1.709, 9.127, 5.236], [9.246, 10.39, 5.787], [6.727, 6.307, 5.645], [10.23, 7.105, 6.838], [7.258, 2.042, 5.269], [2.184, 5.177, 7.183], [3.678, 0.929, 7.12], [9.913, 2.411, 6.734], [0.573, 3.853, 6.89], [4.987, 5.459, 6.582], [7.68, 9.351, 6.783], [4.381, 7.154, 7.381], [0.994, 0.127, 5.881], [10.218, 0.599, 6.681], [8.079, 2.971, 6.749], [5.629, 1.426, 6.6], [6.286, 7.765, 7.385], [2.419, 8.978, 7.968], [6.467, 2.804, 7.964], [10.09, 6.826, 2.95], [9.985, 6.903, 2.0], [9.552, 5.044, 5.396], [6.706, 1.677, 2.732], [6.159, 1.301, 2.038], [6.772, 5.285, 3.134], [2.513, 8.651, 3.381], [1.832, 8.44, 2.737], [3.297, 10.146, 3.561], [2.425, 5.419, 9.259], [0.553, 8.55, 7.806], [3.313, 7.399, 8.917], [10.417, 5.455, 8.233], [7.191, 5.736, 9.261], [10.279, 9.298, 9.115], [8.764, 8.286, 8.464], [6.599, 0.105, 8.017], [5.85, 4.64, 8.2], [2.86, 10.203, 9.408], [1.435, 2.176, 8.141], [2.867, 1.166, 8.752], [9.821, 0.312, 8.523], [3.538, 1.926, 10.292], [8.796, 3.019, 9.345], [8.824, 4.899, 8.959], [7.089, 7.561, 9.071], [7.331, 1.418, 9.422], [4.123, 8.656, 10.213], [9.445, 0.598, 12.021], [1.966, 2.465, 11.813], [10.669, 2.162, 9.433], [4.701, 3.299, 10.704], [8.26, 8.071, 11.881], [0.333, 1.186, 11.181], [10.267, 6.476, 12.799], [7.826, 3.718, 11.718], [7.907, 0.057, 10.924], [1.048, 3.897, 10.366], [10.247, 8.362, 12.334], [1.796, 10.187, 11.221], [6.45, 2.773, 10.915], [6.061, 8.579, 10.207], [9.217, 5.021, 10.933], [11.01, 9.125, 10.753], [8.455, 6.3, 12.262], [7.086, 9.451, 11.515], [0.239, 5.175, 11.623], [7.224, 5.091, 12.754], [9.815, -0.738, 13.386], [3.761, 3.611, 12.331], [3.694, 4.536, 12.601], [1.757, 6.204, 11.124], [2.026, 7.105, 11.421], [8.922, 2.467, 12.556], [9.743, 2.909, 12.854], [13.794, 8.586, 11.769], [0.592, 3.797, 12.971], [2.394, 0.601, 12.709], [3.344, 0.401, 12.735], [14.291, 8.76, 12.581], [0.716, 4.147, 13.863], [4.37, 4.637, 9.517], [5.787, 10.017, 12.669], [6.107, 10.72, 13.249], [-0.306, -0.507, 13.999]], "held_atoms": [0, 1, 2, 3, 4, 5, 6, 7, 8, 9, 10, 11, 12, 13, 14, 15, 16, 17, 18, 19, 20, 21, 22, 23, 24, 25, 26, 27, 28, 29, 30, 31, 32, 33, 34, 35, 36, 37, 38, 39, 40, 41, 42, 43, 44, 45, 46, 47, 48], "kicked_atoms": [79], "direction_of_the_kick": [0, 0, 1], "moves_of_over_0.2_Å_by_the_end_of_the_trial_at_14.27_eV": {"O 58": [0.28, -0.07, -0.12], "Zn 67": [0.42, 0.33, -0.5], "Zn 68": [0.24, -0.27, -0.46], "In 69": [-0.02, 0.13, 0.17], "In 70": [0.17, 0.07, 0.15], "O 72": [-0.01, 0.02, 0.5], "O 73": [0.16, 0.12, 0.18], "O 74": [-0.05, -0.12, 0.29], "Zn 78": [0.09, -0.26, 0.07], "Zn 79": [-0.24, -0.12, 4.97], "O 81": [0.2, -0.05, 0.0], "O 83": [-0.31, 0.08, 0.23], "Ga 84": [-0.03, -0.07, 0.2], "O 87": [0.16, -0.21, 0.24], "O 88": [0.7, -0.83, 3.55], "O 89": [0.1, -0.26, 0.2], "H 90": [0.61, -0.98, 0.76], "O 91": [-0.42, 0.28, -0.13], "H 92": [-0.38, 0.25, -0.14], "O 93": [0.1, -0.22, -0.12], "H 94": [0.01, -0.29, 0.09], "O 95": [-0.36, 0.57, 5.53], "O 96": [0.13, 0.15, 0.23], "O 97": [-1.03, 0.57, 4.23], "H 98": [-2.37, 1.61, 3.96], "H 99": [-1.34, 0.52, 5.55], "H 100": [0.06, 0.21, 0.21], "O 102": [-0.37, -0.14, -0.33], "H 103": [-0.8, -1.04, 0.03], "H 104": [0.03, -2.04, 2.96]}}, "run_times": ["r²SCAN relaxation in VASP (105 atoms): 1,172 s on 32 vCPUs (AMD EPYC).", "single point in VASP (r²SCAN), 7 runs (98 to 105 atoms): 103 to 1,940 s each on 32 vCPUs (AMD EPYC, Intel Xeon).", "single points of a free atom or molecule in VASP, in several spin states (r²SCAN), 4 runs (1 to 7 atoms): 25 to 191 s each on 16 vCPUs (AMD EPYC, Intel Xeon).", "a leg of a r²SCAN trajectory in VASP, 25 runs (105 atoms): 1,930 to 4,830 s each on 32 vCPUs (AMD EPYC, Intel Xeon).", "single points in VASP (r²SCAN, r²SCAN+rVV10, PBEsol, RPBE), 2 runs (104 to 105 atoms): 203 to 854 s each on 32 vCPUs (AMD EPYC).", "single points of a free atom or molecule in VASP, in several spin states (r²SCAN, r²SCAN+rVV10, PBEsol, RPBE) (1 atoms): 69 s on 16 vCPUs (AMD EPYC).", "r²SCAN single point in VASP, with Bader's charges by critic2 (105 atoms): 168 s on 32 vCPUs (AMD EPYC).", "single points in VASP (r²SCAN, HSE06), 2 runs (104 to 105 atoms): 956 to 3,858 s each on 32 vCPUs (AMD EPYC).", "single points of a free atom or molecule in VASP, in several spin states (r²SCAN, HSE06) (1 atoms): 53 s on 16 vCPUs (AMD EPYC)."]}